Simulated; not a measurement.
{"formula": "CaMg11Pd", "space_group": "C2/m", "property": "orbital make-up of the electronic states", "method": {"name": "r²SCAN, with Löwdin's projections of the states", "program": "our DFT code", "known_error": "In our tests on 61 crystals, our DFT code and VASP agreed within 0.05 eV on a centre and 1 point on a share nine times in ten, but another choice of orbitals often changes a share by 10 to 60% of itself, and typically moves a centre by 0.1 eV, or by 0.3 for an early metal's d and 0.7 for a metal's p."}, "notes": ["Our DFT code projects the states on free atoms' orbitals, made orthogonal by Löwdin's method, and our own script averages over energy, so counts and shares are approximate.", "A shell's centre is the mean energy of the middle 80% of its filled states, over all its element's atoms, and its marks are the means around their 10% and 90% points. Its count includes its share of the bonds, so a formally empty shell has one too.", "Energies are from the Fermi level, and states are counted down to −12 eV. A shell may have gaps between its marks, so its centre is a mean and needn't be a level. Weight in a distant band can pull a mark far out, and the centre too.", "Densities of states are of both spins, and are converged to about 5%, except beside narrow peaks and in dips. Those at the Fermi level are averaged over about 0.1 eV, so beside a steep edge they take in its tail.", "The empty d shell of Ca is projected on for the shares, and not for the counts.", "The d shell of Ca is wide enough to take in part of the neighbours' states, so its weight at the Fermi level can be too high."], "caution": "Some of these results are doubtful; see the notes after them.", "structure": {"cell": {"a": 5.725, "b": 14.419, "c": 7.665, "beta": 110.66}, "sites": [["Ca", "2a", 0, 0, 0], ["Mg", "2c", 0, 0, 0.5], ["Mg", "4e", 0.25, 0.25, 0], ["Mg", "8j", 0.0962, 0.396, 0.2229], ["Mg", "8j", 0.1889, 0.1696, 0.3611], ["Pd", "2d", 0, 0.5, 0.5]], "relaxed_in": "r²SCAN", "starting_structure": "a calculated one from the Alexandria database"}, "values": {"filled_shells": {"Pd 4d": {"electrons_per_atom": 9.7, "centre_eV": -3.12, "lower_mark_eV": -3.7, "upper_mark_eV": -2.2}}, "states_at_the_fermi_level_per_eV_per_atom": 0.54, "mean_states_per_eV_per_atom_in_ranges_from_the_fermi_level": {"−1.5 to 0 eV": 0.43, "−0.3 to 0 eV": 0.46, "0 to 0.3 eV": 0.45, "0 to 1.5 eV": 0.37}, "shares_at_the_fermi_level_percent": {"Ca 3d": 17, "Pd 4d": 2, "the rest": 80}, "states_at_the_fermi_level_per_eV_per_atom_of_its_element": {"Ca 3d": 1.21, "Pd 4d": 0.16}}, "ground_state": {"method": "r²SCAN", "program": "our DFT code", "energy_above_hull_meV_per_atom": 25, "magnetic_order": "none"}, "notes_on_the_results": {"notes": ["Within 1.5 eV of the Fermi level the density of states, per eV and atom and averaged over about 0.1 eV, is highest (0.54) at −0.05 eV. Within 1.5 eV of the Fermi level it is lowest (0.31) at +0.85 eV.", "The rest of the states lies in shells that aren't named, such as most elements' outer s, or in no orbital, as between the atoms. At the Fermi level it is so large that the named shells are a poor description. Most metals' empty p shells aren't projected on, so their neighbours' counts and shares take in part of that weight."]}, "run_times": {"this_property": ["Our DFT code, r²SCAN single point with density of states, 2 runs (13 atoms, 245 k-points, 1,521-point k-mesh for the density of states): 50 to 54 s each on 16 vCPUs (AMD EPYC).", "Of these, the runs added for the analysis of the shells (methods run: r²SCAN) used 13 vCPU-minutes.", "Of these, the runs added for the analysis of the Fermi level (methods run: r²SCAN) used 14 vCPU-minutes.", "A calculation may also rest on runs that weren't added for it."]}}